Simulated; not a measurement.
{"formula": "CaAu2SnS4", "space_group": "I222", "property": "one free layer's structure and bands, and the energy to peel it off the crystal", "method": {"name": "r²SCAN+rVV10, with HSE06 for the gap that is marked so", "program": "dft", "known_error": "In our tests its exfoliation energies lay within the wide scatter of measurements for three crystals and 35% under the one measurement for a fourth, the gaps of 11 monolayers were on average a fifth narrower than tunnelling spectra give on a substrate (which itself narrows them), and the ionisation energies of three dichalcogenides were within 0.15 eV of the usual values on a substrate, so that with the narrow gaps their affinities came out 0.4 to 0.6 eV too large, while wide-gap BN's ionisation energy was 1.5 eV too small. Those tests were all without HSE06."}, "notes": ["Energies are for each Å² that the layer has in the crystal.", "The layer's other figures leave out spin–orbit coupling.", "The layer was relaxed with about 14 Å of vacuum between its images, keeping its symmetry, and wasn't tested for distortions or unstable vibrations. Its cell is converged to about 0.3% by its stress, with any steps made between relaxations in fixed cells.", "The space group and the ground state are the bulk crystal's, as are the sizes of the errors in the later notes, though their warnings about the method hold for the layer too.", "The remaining notes are on the crystal's structure and ground state.", "The gap in r²SCAN+rVV10 is typically 20 to 30% too narrow, by our tests."], "caution": "Some of these results are doubtful; see the notes after them.", "values": {"exfoliation_energy_meV_per_Å2": 24.3, "exfoliation_energy_meV_per_atom": 139, "layer_band_gap_eV": 2.84, "layer_gap_is_direct": null, "layer_least_direct_gap_eV": 2.85, "layer_least_direct_gap_at": "Γ", "layer_band_gap_hse06_eV": 3.47, "layer_band_gap_with_spin_orbit_eV": 2.64, "layer_ionisation_energy_eV": 6.67, "layer_electron_affinity_eV": 3.83, "layer_magnetic_order": "none", "layer_thickness_between_outermost_nuclei_Å": 2.93, "layer_strain_when_freed_percent": {"least": -6.2, "greatest": -1.9}, "layer_spacing_in_the_crystal_Å": 4.26, "shortest_contact_between_layers_Å": 3.24}, "structure": {"free_layer": {"layer_group_in_its_standard_setting": "p222", "cell": {"a": 6.034, "b": 6.959, "gamma": 90.0}, "columns": ["element", "x", "y", "height_Å"], "atoms": [["Ca", 0.0, 0.0, 0.0], ["Au", 0.5, 0.2625, 0.0], ["Au", 0.5, 0.7375, 0.0], ["Sn", 0.0, 0.5, 0.0], ["S", 0.2059, 0.2851, -1.464], ["S", 0.7941, 0.7149, -1.464], ["S", 0.2059, 0.7149, 1.464], ["S", 0.7941, 0.2851, 1.464]], "relaxed_in": "r²SCAN+rVV10"}, "bulk_crystal": {"cell": {"a": 6.436, "b": 7.096, "c": 8.528}, "sites": [["Ca", "2a", 0, 0, 0], ["Au", "4h", 0.5, 0.2819, 0], ["Sn", "2d", 0, 0.5, 0], ["S", "8k", 0.2091, 0.2891, 0.8404]], "relaxed_in": "r²SCAN+rVV10", "starting_structure": "a calculated one from the Alexandria database"}}, "ground_state": {"method": "r²SCAN+rVV10", "program": "dft", "energy_above_hull_meV_per_atom": 90, "magnetic_order": "none"}, "notes_on_the_results": {"notes": ["The layer's gap comes out indirect, with its valence top at S and its conduction bottom at Γ, but by under 0.1 eV, too little for the method to settle.", "In HSE06, by the DFT code, at the same positions and without spin–orbit coupling, the layer's gap is 3.47 eV, direct or nearly so. The crystal's gap in HSE06 is 1.90 eV.", "In the DFT code's r²SCAN+rVV10, the layer's gap is 2.64 eV with spin–orbit coupling and 2.84 eV without.", "The shortest contact between the crystal's layers is Au–S, which may be partly a chemical bond, unlike those in the van der Waals crystals of our tests."]}, "run_times": {"this_property": ["r²SCAN+rVV10 single point, 10 runs (8 atoms): from 14 s (16 k-points, cell with vacuum) to 29 s (112 k-points) on 4 vCPUs (AMD EPYC), summing to 3.6 min.", "r²SCAN+rVV10 relaxation in a fixed cell, 7 runs (8 atoms, 16 k-points, cell with vacuum): from 21 s (5 steps) to 33 s (4 steps) on 4 vCPUs (AMD EPYC), summing to 3.2 min.", "r²SCAN+rVV10 single point with band energies, 2 runs (8 atoms, 16 k-points, bands at 36 k-points, cell with vacuum): 21 to 31 s each on 16 vCPUs (AMD EPYC).", "r²SCAN+rVV10 single point with band energies, 2 runs (8 atoms, 16 k-points, bands at 16 k-points, cell with vacuum): 28 s each on 4 vCPUs (AMD EPYC).", "HSE06 single point with band energies (8 atoms, 18 k-points, bands at 4 k-points): 39 s on 32 vCPUs (AMD EPYC).", "HSE06 single point with band energies (8 atoms, 108 k-points, bands at 1 k-point): 59 s on 16 vCPUs (AMD EPYC).", "r²SCAN+rVV10+SOC single point with band energies, 2 runs (8 atoms, 12 k-points, cell with vacuum): 21 s (with a search for the band edges over many further k-points) and 26 s (bands at 12 k-points) on 16 vCPUs (AMD EPYC).", "Together these used 94 vCPU-minutes."]}}